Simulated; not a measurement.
{"formula": "TlPtH2Cl8", "space_group": "C2/m", "property": "Bader charges", "method": {"name": "r²SCAN+rVV10, with Bader's analysis of the density", "program": "our DFT code", "known_error": "In our tests on over 100 crystals, our DFT code's and VASP's mean charges of an element differed by 0.01 e in the median, and by about 0.3 e at most, in perchlorates, where our DFT code's match a calculation with all the electrons."}, "notes": ["Sites are numbered by element in the order of the structure's list, and are given only where an element's atoms differ by 0.05 e or more.", "A Bader charge is not an oxidation state: in a salt it's usually smaller, and in an alloy it also counts how the atoms share the space.", "Our own script averages the atoms' charges, and gives any maximum of the density on a bond between two like atoms of a non-metal or metalloid to those atoms.", "The values leave out spin–orbit coupling.", "The remaining notes are on the crystal's structure and ground state.", "r²SCAN+rVV10 can choose the wrong magnetic order, or give one to a crystal that really has none."], "caution": "The crystal's structure or ground state is in some doubt; see the notes after the results.", "values": {"mean_charges_e": {"Tl": 1.02, "Pt": 1.09, "H": 0.4, "Cl": -0.36}, "charges_of_unlike_sites_e": {"Cl1": -0.38, "Cl2": -0.41, "Cl3": -0.33}, "mean_basin_volumes_Å3": {"Tl": 25.0, "Pt": 14.1, "H": 3.0, "Cl": 28.8}}, "structure": {"cell": {"a": 10.024, "b": 7.208, "c": 7.703, "beta": 95.47}, "sites": [["Tl", "2a", 0, 0, 0], ["Pt", "2c", 0, 0, 0.5], ["H", "4i", 0.2731, 0, 0.7846], ["Cl", "4i", 0.2336, 0, 0.5242], ["Cl", "4i", 0.2993, 0, 0.9592], ["Cl", "8j", 0.0039, 0.2334, 0.7085]], "relaxed_in": "r²SCAN+rVV10", "starting_structure": "a calculated one from the Alexandria database"}, "ground_state": {"method": "r²SCAN+rVV10", "program": "our DFT code", "energy_above_hull_meV_per_atom": 51, "magnetic_order": "antiferromagnetic"}, "notes_on_the_results": {"notes": ["The remaining notes are on the crystal's structure and ground state.", "The crystal's relaxation began in space group P-1 with 12 atoms in the primitive cell, and ended within 0.03 Å of the higher symmetry of space group C2/m.", "In r²SCAN+rVV10, a gap as narrow as this crystal's is often half the real one, or less."]}, "run_times": {"this_property": ["Our DFT code, r²SCAN+rVV10 single point with Bader charges (24 atoms, 72 k-points, spin-polarised): 54 s on 16 vCPUs (Intel Xeon)."]}}